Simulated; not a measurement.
{"formula": "C14H15NO4", "space_group": "P-1", "property": "effective masses", "method": {"name": "r²SCAN+rVV10 without spin–orbit coupling or phonons, as the bare bands' conductivity masses, averaged over each edge's carriers at 300 K", "program": "The DFT code and BoltzTraP2 26.3.1"}, "notes": ["A carrier's mass is the harmonic mean over directions.", "The distance to the next band is the least at one k-point, among the states within 0.1 eV of the edge.", "A density-of-states mass gives the effective density of states at 300 K, and can lie under the conductivity mass where a band isn't parabolic.", "Values are capped at 50 mₑ. A heavier mass is only rough, and the interpolation's noise can make it far too light.", "Coordinates of k are in the reciprocal axes of the conventional cell.", "The remaining notes are on the crystal's structure and ground state.", "In a crystal of molecules, the gap in r²SCAN+rVV10 was typically 35 to 45% narrower than by G₀W₀ in our tests."], "structure": {"cell": {"a": 4.958, "b": 5.147, "c": 22.817, "alpha": 94.8, "beta": 97.1, "gamma": 98.63}, "sites": [["C", "2i", -0.0036, 0.3563, 0.1319], ["C", "2i", 0.0557, 0.3186, 0.0736], ["C", "2i", 0.0732, 0.9188, 0.3491], ["C", "2i", 0.0986, 0.2251, 0.236], ["C", "2i", 0.122, 0.216, 0.173], ["C", "2i", 0.1454, 0.8923, 0.4151], ["C", "2i", 0.2336, 0.1482, 0.0592], ["C", "2i", 0.2805, 0.1568, 0.4492], ["C", "2i", 0.3021, 0.0424, 0.1594], ["C", "2i", 0.3304, 0.03, 0.3231], ["C", "2i", 0.3606, 0.0033, 0.1016], ["C", "2i", 0.3968, 0.9388, 0.2154], ["C", "2i", 0.4632, 0.7328, 0.577], ["C", "2i", 0.4703, 0.295, 0.3569], ["H", "2i", 0.0397, 0.1887, 0.5666], ["H", "2i", -0.021, 0.7298, 0.3244], ["H", "2i", 0.0418, 0.5756, 0.96], ["H", "2i", 0.0749, 0.945, 0.6566], ["H", "2i", 0.1346, 0.2973, 0.4466], ["H", "2i", 0.1962, 0.4722, 0.8115], ["H", "2i", 0.2804, 0.1226, 0.0141], ["H", "2i", 0.288, 0.7497, 0.421], ["H", "2i", 0.3118, 0.8665, 0.5709], ["H", "2i", 0.3339, 0.1341, 0.4962], ["H", "2i", 0.3288, 0.4374, 0.3506], ["H", "2i", 0.3445, 0.6324, 0.6621], ["H", "2i", 0.3661, 0.5421, 0.5531], ["H", "2i", 0.3904, 0.2532, 0.8869], ["H", "2i", 0.4747, 0.8883, 0.3252], ["O", "2i", 0.0444, 0.644, 0.7376], ["O", "2i", 0.1751, 0.4751, 0.8536], ["O", "2i", 0.4459, 0.2186, 0.7756], ["O", "2i", 0.4719, 0.157, 0.9178], ["N", "2i", 0.2683, 0.058, 0.2598]], "relaxed_in": "r²SCAN+rVV10", "starting_structure": "a measured one from the Crystallography Open Database"}, "values": {"electron_mass_mₑ": 17, "electron_masses_by_direction_mₑ": {"at 3° from b": 6.5, "at 8° from the normal to the bc plane": 44, "normal to the ab plane": "over 50"}, "electron_density_of_states_mass_mₑ": 11, "effective_density_of_conduction_states_at_300_K_per_cm3": 9.6e+20, "conduction_bottom_at": "zone-boundary point k = (−0.5, 0.5, 0.5)", "distance_to_the_next_conduction_band_eV": 0.0, "hole_mass_mₑ": 3.5, "hole_masses_by_direction_mₑ": {"at 11° from [1−10]": 1.8, "at 9° from [110]": 3.3, "normal to the ab plane": "over 50"}, "hole_density_of_states_mass_mₑ": 3.6, "effective_density_of_valence_states_at_300_K_per_cm3": 1.7e+20, "valence_top_at": "zone-boundary point k = (0, 0, 0.5)", "distance_to_the_next_valence_band_eV": 0.01}, "ground_state": {"method": "r²SCAN+rVV10", "program": "dft", "energy_above_hull_meV_per_atom": 153, "magnetic_order": "none"}, "notes_on_the_results": {"notes": ["Electrons, whose edge lies at the zone-boundary point k = (−0.5, 0.5, 0.5): 6.48 mₑ at 3° from b, 43.5 at 8° from the normal to the bc plane and 74000 normal to the ab plane, with a harmonic mean of 16.9. Their density-of-states mass, with all bands and valleys, is 11.4 mₑ. At the edge's own wavevector, the next band lies 0.01 eV higher. Among the states within 0.1 eV of the edge, that vertical distance falls to zero.", "Holes, whose edge lies at the zone-boundary point k = (0, 0, 0.5): 1.81 mₑ at 11° from [1−10], 3.33 at 9° from [110] and over 100000 normal to the ab plane, with a harmonic mean of 3.52. Their density-of-states mass, with all bands and valleys, is 3.62 mₑ. At the edge's own wavevector, the next band lies 0.02 eV lower. Among the states within 0.1 eV of the edge, that vertical distance falls to about 0.01 eV.", "The remaining notes are on the crystal's structure and ground state.", "Its volume ends 5% smaller than in the measured structure from which it began. The calculation leaves out thermal and zero-point expansion."], "on_the_method": {"known_error": "We have no test on crystals of molecules or on bands as narrow as its electrons' and holes', whose masses depend strongly on the functional, and whose real carriers often hop as small polarons."}}, "run_times": {"this_property": ["r²SCAN+rVV10 single point with band energies, 5 runs (68 atoms, 25 k-points): from 19 s (bands at 38 k-points) to 63 s (bands at 320 k-points) on 16 vCPUs (Intel Xeon), summing to 3.7 min.", "BoltzTraP2, band interpolation and Boltzmann transport (68 atoms, 4 bands, 306 irreducible k-points): 3 s on 4 vCPUs (AMD EPYC).", "Together these used 60 vCPU-minutes."]}}